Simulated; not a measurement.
{"material": "amorphous Hf₆₆Zr₃₄ oxide", "nominal_atomic_percent": {"Hf": 22.0, "O": 66.67, "Zr": 11.33}, "how_its_cells_were_made": "The learned potential PET-MAD-S 1.6 cooled 6 melts of about 100 atoms (starting temperature 4300 to 4500 K) at 95 to 290 K/ps, with its pressure corrected to DFT's, to 45% of their starting temperature, and then to 300 K in a few ps. VASP, in r²SCAN+rVV10 without spin, then relaxed each glass's atoms and volume at 0 K. Springs kept the hot anions from pairing. So fast a quench leaves more disorder than a real glass has, and the composition may really crystallise or unmix.", "cell": "Number 5 of 6. One cell's values scatter about the glass's.", "atoms_in_the_cell": {"Hf": 22, "O": 68, "Zr": 12}, "structure": {"method": "A learned potential's quench, last relaxed in r²SCAN+rVV10 by our DFT code.", "cubic_cell_side_angstrom": 10.943, "positions_angstrom": {"Hf": [[10.01, 1.76, 2.04], [8.78, 10.26, 7.75], [7.36, 1.27, 5.12], [1.92, 4.12, 10.29], [5.65, 0.89, 7.71], [4.36, 9.01, 1.37], [1.56, 1.61, 4.91], [9.12, 6.93, 6.43], [7.31, 3.82, 7.5], [6.54, 9.8, 10.09], [10.02, 4.92, 0.58], [4.28, 3.82, 5.75], [7.12, 3.7, 2.21], [7.6, 6.24, 9.8], [10.67, 3.87, 7.75], [0.67, 9.82, 2.43], [9.12, 7.98, 1.09], [6.17, 0.61, 2.23], [4.93, 2.75, 10.37], [2.13, 3.94, 2.72], [4.99, 9.08, 6.43], [2.97, 0.9, 1.46]], "O": [[6.34, 9.84, 1.17], [6.3, 2.25, 3.48], [7.65, 1.87, 1.14], [6.09, 2.57, 6.27], [1.43, 0.31, 6.53], [0.68, 3.73, 1.01], [5.86, 10.91, 5.91], [7.21, 10.69, 3.74], [10.72, 5.84, 7.25], [7.53, 8.07, 10.63], [2.74, 1.99, 3.08], [2.75, 5.09, 1.17], [2.43, 9.78, 1.36], [0.83, 0.73, 1.35], [8.96, 3.83, 6.34], [4.26, 2.21, 8.44], [9.26, 3.82, 2.24], [10.41, 0.22, 8.41], [4.37, 10.67, 2.62], [8.83, 2.22, 4.1], [0.1, 4.89, 9.68], [2.04, 0.05, 9.61], [0.4, 2.56, 3.42], [5.64, 6.28, 9.82], [7.79, 7.98, 5.29], [9.09, 3.33, 8.85], [10.39, 6.42, 1.79], [1.09, 10.76, 4.13], [6.63, 9.7, 8.03], [3.38, 9.42, 5.46], [9.45, 8.34, 7.89], [4.87, 1.54, 1.0], [4.25, 7.9, 7.99], [3.91, 4.51, 9.82], [9.74, 10.93, 2.86], [3.64, 4.35, 3.98], [6.14, 0.93, 9.78], [7.97, 5.04, 0.43], [0.39, 2.99, 5.96], [8.4, 10.64, 9.84], [7.74, 1.33, 7.68], [0.87, 5.01, 3.82], [10.12, 8.5, 2.9], [3.19, 2.14, 6.0], [1.38, 2.91, 8.62], [9.94, 1.62, 10.89], [7.76, 8.09, 2.64], [3.51, 7.63, 0.04], [4.51, 9.77, 10.4], [5.59, 4.91, 7.06], [3.05, 4.9, 6.8], [7.94, 5.86, 7.86], [2.85, 2.41, 0.0], [1.57, 8.38, 7.54], [5.54, 4.13, 1.01], [5.12, 7.22, 2.13], [2.18, 6.22, 9.16], [6.85, 5.1, 3.6], [10.5, 8.19, 5.39], [8.81, 10.72, 5.77], [9.64, 6.78, 10.34], [1.58, 8.25, 3.69], [0.96, 8.71, 9.95], [3.97, 10.58, 7.86], [9.49, 5.86, 4.67], [10.24, 9.52, 0.68], [5.25, 7.51, 5.23], [6.67, 3.41, 9.39]], "Zr": [[6.45, 7.01, 3.79], [4.49, 5.93, 0.6], [1.49, 9.29, 5.71], [8.16, 1.79, 9.89], [2.48, 1.23, 8.0], [0.13, 6.88, 3.77], [0.09, 10.8, 10.26], [10.0, 3.82, 4.52], [8.76, 9.45, 4.12], [0.39, 7.09, 8.88], [4.08, 5.87, 8.19], [2.9, 8.97, 9.29]]}}, "density": {"method": "The volume that VASP's r²SCAN+rVV10 gave after the learned potential's quench.", "known_error": "It was 4% from the measured density (root mean square) in 45 oxide glasses and dense films.", "g_per_cm3": 7.74}, "thermal_conductivity": {"method": "Calculated by the harmonic theory of Allen and Feldman, in r²SCAN+rVV10 without spin, by our plane-wave PAW DFT code. That relaxed the cell's atoms again at its volume, to 0.003 eV/Å, and found its force constants by perturbation theory, at 500 eV and Γ. They were interpolated to 4×4×4 wavevectors, with the long-ranged forces of the Born charges. A mode's diffusivity sums its couplings to the others by the heat flux, and we gave that sum's delta function a Gaussian's standard deviation of 1.1 meV, which is four spacings of the lower half of the modes. The modes have Bose–Einstein statistics, and the structure is frozen at every temperature. Anharmonicity, the long free paths of sound waves, any electrons' heat and a film's interfaces are left out.", "known_error": "It usually reads low, and it failed its check on films. For about 55 bulk oxide glasses at room temperature, it gave a median 0.8 of the measured value, and 0.65 to 1.1 for eight in ten. About a quarter of those were measured as diffusivities, which we multiplied by our own heat capacities. For 19 oxide and nitride films the median was 0.8 too, but that range was 0.5 to 1.6, and it predicted the changes between one laboratory's films no better than assuming none. In–Zn and In–Ga–Zn oxides read 0.45 to 0.75, and no oxide of Hf or Zr could be checked. Other temperatures are nearly unchecked, and the cold values can be much lower still, as Si₃N₄'s was at 100 K.", "at_300_k_w_per_m_k": 0.825, "along_x_y_and_z_at_300_k_w_per_m_k": [0.833, 0.822, 0.822], "by_temperature_w_per_m_k": {"100 K": 0.398, "150 K": 0.556, "200 K": 0.676, "250 K": 0.763, "300 K": 0.825, "400 K": 0.904, "500 K": 0.947, "600 K": 0.973}}, "dielectric_response": {"method": "Perturbation theory in r²SCAN+rVV10 by our DFT code, on a shifted 2×2×2 mesh, with the ions' part from the harmonic modes at Γ. One soft mode can dominate that part in a cell.", "known_error": "These weren't themselves checked against measurements. In 356 oxide cells both constants were a median 2% above those of a method in VASP, whose static constant erred by about 25% against measured oxides. That one was 1.6 to 1.8 times too high for five of nine films with much La or Zr, and only 0.4 to 0.6 of the four highest measured constants, those of Nb₂O₅, SrTa₂O₆, LaLuO₃ and a bismuth borate.", "electronic_dielectric_constant": 4.36, "static_dielectric_constant": 19.2, "mean_born_charges_e": {"Hf": 4.93, "O": -2.5, "Zr": 5.13}}, "notes_on_the_results": {"remarks": ["1 of the 6 melts showed Bragg peaks at first, and ended amorphous only when cooled again, faster."]}, "run_times": ["r²SCAN+rVV10 relaxation, perturbation theory with a field and Allen–Feldman sums in our DFT code (102 atoms): 836 s on 16 vCPUs (AMD EPYC)."]}